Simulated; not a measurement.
{"reaction": "GaH3(NCMe) → GaH3 + MeCN", "what": "Loss of NCMe from (acetonitrile)trihydridogallium as a neutral molecule, in the gas", "ligands": {"NCMe": "acetonitrile"}, "about": "Each species is calculated as one uncharged molecule in vacuum, in its lowest form found, whatever its form in a real solid, liquid or vapour. Molecules are chosen to fill series, and some have never been made.", "series": ["Loss of NCMe from MH3(NCMe) as a neutral molecule, in the gas", "Loss of L from GaH3L as a neutral molecule, in the gas", "Loss of NCMe from Ga(NCMe)Z3 as a neutral molecule, in the gas"], "method": {"program": "The DFT code, in Gaussian basis sets, with all electrons and scalar relativity (X2C).", "structures": "Shapes, conformers and spins were searched with the learned potential OrbMol-v2. The lowest few of each spin were then relaxed in PBE0-D3(BJ), which also gave the harmonic vibrations. That used x2c-TZVPPall on C and H, and the energies' basis on other atoms.", "energies": "Single points on those structures, each with a search for lower electronic states, in x2c-TZVPPall (quadruple zeta from K on) with added diffuse functions, and with no counterpoise correction. Open shells are unrestricted, and so is a singlet where that lowers it. Each species has the spin that is lowest in ωB97M-V, which is the main method. ωB97M(2) is a double hybrid.", "CCSD(T)": "On restricted Hartree–Fock orbitals, in x2c-TZVPPall, plus MP2's change on going to x2c-QZVPPall with added diffuse functions. Hf to Hg instead have cc-pwCVTZ-PP and cc-pwCVQZ-PP, with core potentials. The valence is correlated, with any shells just under it, and the rest is frozen. It isn't extrapolated to a complete basis.", "thermal_terms": "An ideal gas at 1 bar, of rigid rotors with PBE0-D3(BJ)'s unscaled harmonic vibrations. The entropy of modes under about 100 cm⁻¹ is damped by Grimme's formula. Only one conformer counts, so entropies and free energies of floppy molecules are rough. All the methods share these terms, and the spin–orbit shift.", "charges_and_bond_orders": "Intrinsic charges and spin populations come from the DFT code's own form of intrinsic atomic orbitals, and bond orders are Wiberg–Mayer indices in similar orbitals.", "spin_orbit_coupling": "Only degenerate radicals' first-order lowering is counted, from their PBE0 orbitals, or for a free atom from the DFT code's built-in PBE atom."}, "check_against_measurements": "On 25 measured binding enthalpies of neutral ligands (mostly CO on transition metals, and amines and ethers on group 13), ωB97M-V is off by a mean of 13 kJ/mol (12%), and misses the marks that were set beforehand. Its changes between like molecules are 52% off, and 23 of the 27 clear ones have the right sign. The other methods' mean errors are PBE0-D3(BJ) 14% (a miss), r²SCAN-D4 17% (a miss), ωB97M(2) 27% (a miss), CCSD(T) 9.9% on 18. CCSD(T)'s leaves out 2 cases with a free Cu atom or opposed spins, withheld by a rule made after this check showed that such values can be far off.", "check_of_the_search": "Of 139 random reactions that were searched again, with 2.5 times the effort and other random starts, 0 of 263 species and 2 of 32 saddles came out over 4 kJ/mol lower. The largest fall in a barrier was 41 kJ/mol (13%). The reaction enthalpies moved by a mean of 0.1 kJ/mol (0.04%). That leaves out 1 whose repeat hadn't ended.", "products_less_reactants": {"enthalpy_at_298_K_kJ_per_mol": {"ωB97M-V": 53.8, "PBE0-D3(BJ)": 58.3, "r²SCAN-D4": 63.2, "ωB97M(2)": 57.3, "CCSD(T)": 56.9}, "agreement": "The 5 values agree on its sign. They span 9 kJ/mol, or 18% of ωB97M-V's.", "its_parts_kJ_per_mol": {"ωB97M-V electronic energy": 60.7, "spin–orbit shift": 0.0, "PBE0-D3(BJ) zero-point energy": -7.7, "heating to 298 K": 0.8}, "PBE0-D3(BJ)_entropy_at_298_K_J_per_mol_K": 118, "ωB97M-V_Gibbs_energy_at_1_bar_kJ_per_mol": {"298 K": 19, "500 K": -7, "700 K": -33}, "D3(BJ)_dispersion's_part_of_PBE0's_value_kJ_per_mol": 4.6}, "the_broken_bond_in_PBE0-D3(BJ)": {"ligand": "NCMe", "distances_Å": {"Ga–N": 2.145}, "bond_order": 0.44, "relaxed_force_constant_N_per_m": 61, "ligand's_intrinsic_charge_e": 0.22, "ligand's_Bader_charge_e": 0.05, "electronic_energy_to_part_the_unrelaxed_fragments_kJ_per_mol": 76, "their_relaxation_afterwards_kJ_per_mol": {"the rest": -11, "the ligand": 0}}, "ceilings_on_the_rate": {"method": "A rough ceiling, as no path was searched: the equilibrium constant, times the rate at which the two products would rejoin if every collision of hard spheres 5 Å across did so, and at most kT/h. A barrier to rejoining, a change of spin or the need to line up makes the real rate lower, perhaps by powers of ten. It's the forward rate alone, in the high-pressure limit, so a small molecule at a reactor's pressure can be far slower, and a surface far faster. The rates aren't checked against measurements, and an error of 10 kJ/mol changes one 8-fold at 300 °C. The methods share their entropies, whose error can be tenfold too, and isn't in the spread.", "200 °C": {"log10_of_the_rate_per_s": {"ωB97M-V": 10.3, "PBE0-D3(BJ)": 9.8, "r²SCAN-D4": 9.2, "ωB97M(2)": 9.9, "CCSD(T)": 9.9}, "spread_across_methods_in_powers_of_ten": 1.0, "in_ωB97M-V": {"set_by": "the products' parting", "ΔH_kJ_per_mol": 52, "log10_of_the_prefactor_of_exp(−ΔH/RT)_per_s": 16.0}}, "300 °C": {"log10_of_the_rate_per_s": {"ωB97M-V": 11.3, "PBE0-D3(BJ)": 10.9, "r²SCAN-D4": 10.5, "ωB97M(2)": 11.0, "CCSD(T)": 11.1}, "spread_across_methods_in_powers_of_ten": 0.9, "in_ωB97M-V": {"set_by": "the products' parting", "ΔH_kJ_per_mol": 50, "log10_of_the_prefactor_of_exp(−ΔH/RT)_per_s": 15.9}}, "400 °C": {"log10_of_the_rate_per_s": {"ωB97M-V": 12.1, "PBE0-D3(BJ)": 11.7, "r²SCAN-D4": 11.3, "ωB97M(2)": 11.8, "CCSD(T)": 11.8}, "spread_across_methods_in_powers_of_ten": 0.7, "in_ωB97M-V": {"set_by": "the products' parting", "ΔH_kJ_per_mol": 49, "log10_of_the_prefactor_of_exp(−ΔH/RT)_per_s": 15.8}}}, "species": [{"species": "GaH3(NCMe)", "name": "(acetonitrile)trihydridogallium", "formula": "C2H6GaN", "spin": "singlet", "starts_relaxed": {"by the learned potential": 40, "by DFT, until clearly higher": 1}, "in_PBE0-D3(BJ)": {"bonds_to_the_centre": [{"ligand": "H", "count": 3, "distances_Å": {"Ga–H": 1.562}, "bond_order": 0.94, "relaxed_force_constant_N_per_m": 216, "ligand's_intrinsic_charge_e": -0.17}, {"ligand": "NCMe", "count": 1, "distances_Å": {"Ga–N": 2.145}, "bond_order": 0.44, "relaxed_force_constant_N_per_m": 61, "ligand's_intrinsic_charge_e": 0.22}], "angles_degrees": {"H–Ga–H": [118, 119], "H–Ga–N": [97]}, "centre's_charge_e": {"intrinsic": 0.3, "Bader": 1.22}, "dipole_moment_D": 7.47, "highest_filled_level_eV": -7.3, "orbital_gap_eV": 6.55, "zero_point_energy_kJ_per_mol": 176.1, "entropy_at_298_K_J_per_mol_K": 343, "strongest_harmonic_infrared_bands_[cm⁻¹,km/mol]": [[516, 50], [742, 309], [754, 241], [1934, 622], [2433, 37]], "atoms_Å": "Ga 0.000 0.000 0.000; H -0.906 0.020 -1.272; H 0.998 -1.188 0.181; H -0.494 0.759 1.273; C 3.147 3.222 -1.448; C 2.188 2.238 -1.008; N 1.428 1.458 -0.658; H 3.849 2.767 -2.147; H 2.630 4.044 -1.943; H 3.696 3.610 -0.589"}}, {"species": "GaH3", "name": "gallium trihydride", "formula": "H3Ga", "spin": "singlet", "starts_relaxed": {"by the learned potential": 16, "by DFT, until clearly higher": 3}, "in_PBE0-D3(BJ)": {"bonds_to_the_centre": [{"ligand": "H", "count": 3, "distances_Å": {"Ga–H": 1.554}, "bond_order": 0.95, "relaxed_force_constant_N_per_m": 228, "ligand's_intrinsic_charge_e": -0.16}], "angles_degrees": {"H–Ga–H": [120]}, "centre's_charge_e": {"intrinsic": 0.47, "Bader": 1.18}, "dipole_moment_D": 0.0, "highest_filled_level_eV": -8.59, "orbital_gap_eV": 6.77, "zero_point_energy_kJ_per_mol": 49.2, "entropy_at_298_K_J_per_mol_K": 218, "strongest_harmonic_infrared_bands_[cm⁻¹,km/mol]": [[732, 157], [766, 275], [1989, 496]], "atoms_Å": "Ga 0.000 0.000 0.000; H 0.301 0.939 -1.200; H 1.107 -0.299 1.048; H -1.408 -0.639 0.152"}}, {"species": "MeCN", "name": "acetonitrile", "formula": "C2H3N", "smiles": "CC#N", "spin": "singlet"}], "run_times": ["search over shapes, conformers and spins, with the learned potential OrbMol-v2, 3 runs (4 to 10 atoms): 12 to 57 s each on 4 vCPUs (AMD EPYC).", "PBE0-D3(BJ) relaxations and vibrations, in the DFT code, 3 runs (4 to 10 atoms): 22 to 102 s each on 4 vCPUs (AMD EPYC).", "single points in four functionals, with PBE0's charges and bond orders, in the DFT code, 3 runs (4 to 10 atoms): 14 to 58 s each on 4 vCPUs (AMD EPYC).", "CCSD(T) in a triple-zeta basis, and MP2 in a quadruple-zeta one, in the DFT code (10 atoms): 44 s on 8 vCPUs (AMD EPYC).", "CCSD(T) in a triple-zeta basis, and MP2 in a quadruple-zeta one, in the DFT code, 2 runs (4 to 6 atoms): 6 s each on 4 vCPUs (AMD EPYC).", "PBE0-D3(BJ) single points of the two unrelaxed fragments, in the DFT code (4 atoms): 6 s on 4 vCPUs (AMD EPYC)."]}